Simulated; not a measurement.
{"formula": "La6Si2Sb", "space_group": "Immm", "property": "electric field gradients and quadrupole couplings", "method": {"name": "r²SCAN", "program": "dft", "known_error": "In our tests on 74 crystals, none a known magnet or with a U, 83 quadrupole couplings lay typically 10% from the measured ones, but small ones can be far off, and in four salts with nearly degenerate d orbitals Fe's Mössbauer splittings were mostly 1.6 to 3 times too large."}, "notes": ["The gradients are for atoms at rest. Vzz is the tensor's principal value of largest size. A coupling is the size of eQVzz/h, for the isotope's tabulated quadrupole moment Q (Stone, IAEA, INDC(NDS)-0833, 2021). A site's number counts its element's sites in the structure's order.", "Spin–orbit coupling is left out, which can move the gradients at and beside Sb. In our tests it moved some heavy elements' by next to nothing, and Bi's in Bi₂Se₃ by over half.", "The gradients are those of the magnetic state, whose order, uneven filling of the orbitals or slight distortion can give a site a gradient or an asymmetry that the structure's symmetry forbids. Where it makes a site's atoms differ, the largest is given. An NQR line leaves out the hyperfine field of that order, which would split it."], "caution": "Some of these results are doubtful; see the notes after them.", "structure": {"cell": {"a": 9.828, "b": 10.243, "c": 11.023}, "sites": [["La", "8l", 0, 0.293, 0.2382], ["La", "8m", 0.2095, 0, 0.1823], ["La", "8n", 0.2772, 0.3073, 0], ["Si", "4g", 0, 0.118, 0], ["Si", "4i", 0, 0, 0.3907], ["Sb", "2b", 0, 0.5, 0.5], ["Sb", "2d", 0.5, 0, 0.5]], "relaxed_in": "r²SCAN", "starting_structure": "a calculated one from the Alexandria database"}, "values": {"sites": {"La1": {"Vzz_1e21_V_per_m2": 11.5, "asymmetry": 0.12, "isotope": "139La", "quadrupole_coupling_size_MHz": 57.5, "highest_NQR_line_MHz": 12.3}, "La2": {"Vzz_1e21_V_per_m2": 10.1, "asymmetry": 0.98, "isotope": "139La", "quadrupole_coupling_size_MHz": 50.4, "highest_NQR_line_MHz": 9.68}, "La3": {"Vzz_1e21_V_per_m2": -12.9, "asymmetry": 0.23, "isotope": "139La", "quadrupole_coupling_size_MHz": 64.2, "highest_NQR_line_MHz": 13.7}, "Si1": {"Vzz_1e21_V_per_m2": 2.27, "asymmetry": 0.12}, "Si2": {"Vzz_1e21_V_per_m2": -1.86, "asymmetry": 0.6}, "Sb1": {"Vzz_1e21_V_per_m2": 9.13, "asymmetry": 0.05, "Vzz_axis": "along b", "isotope": "121Sb", "quadrupole_coupling_size_MHz": 120, "highest_NQR_line_MHz": 35.9}, "Sb2": {"Vzz_1e21_V_per_m2": -7.02, "asymmetry": 0.73, "Vzz_axis": "along b", "isotope": "121Sb", "quadrupole_coupling_size_MHz": 92.2, "highest_NQR_line_MHz": 25.5}}}, "ground_state": {"method": "r²SCAN", "program": "dft", "energy_above_hull_meV_per_atom": 51, "magnetic_order": "ferromagnetic", "kind_of_order_is_decided_in_this_method": false}, "notes_on_the_results": {"notes": ["At Sb2, a coarser mesh of k-points changes the gradient by 9%.", "By Löwdin's projections, Sb1's p orbital along the axis of Vzz holds 1.23 electrons, and the two across it 1.27 each on average; Sb2's p orbital along the axis of Vzz holds 1.23 electrons, and the two across it 1.24 each on average. These counts move charge from anions to cations, so they compare only between sites with like neighbours, and to about 0.03 electron. In our tests an imbalance of under 0.2 electron followed the gradient poorly.", "At La1, La2, La3, Si1 and Si2, a coarser mesh of k-points may change the gradient by up to a quarter, or by 0.04 × 10²¹ V/m² where it is small.", "Where the asymmetry is near 1, Vzz's sign and axis say little.", "The remaining notes are on the crystal's structure and ground state.", "The magnetic order is undecided, since the lowest states are too close to rank with confidence. DFT often gives a metal weak moments that the real one lacks, so this one's may not be real."]}, "run_times": {"this_property": ["r²SCAN single point with electric field gradients, 2 runs (18 atoms, spin-polarised): 2.1 min (192 k-points) and 34 min (7×7×7 k-mesh) on 16 vCPUs (AMD EPYC).", "r²SCAN single point, 2 runs (18 atoms, 192 k-points, spin-polarised): 92 s to 3.2 min each on 16 vCPUs (AMD EPYC).", "Together these used 11 vCPU-hours."]}}